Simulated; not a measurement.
{"material": "Al0.67Sc0.33N with Zn on 4.17% of the cation sites and Ti on 4.17% of the cation sites, stress-free", "series": ["Wurtzites with 2 Zn on cation sites and 2 Ti on cation sites, in a cell of 48 formula units, stress-free: the host changes", "Al0.67Sc0.33N with 2 X on cation sites and 2 Ti on cation sites, in a cell of 48 formula units, stress-free: the element X changes", "Al0.67Sc0.33N with n Zn on cation sites and n Ti on cation sites, in a cell of 48 formula units, stress-free: the number n changes", "Al0.67Sc0.33N with 2 Zn on cation sites and 2 X on cation sites, in a cell of 48 formula units, stress-free: the element X changes"], "method": "Plane-wave PAW DFT in our DFT code, with static nuclei, in a neutral periodic cell of 48 formula units, Al28Sc16Ti2Zn2N48. Structures were searched with the learned potential PET-MAD, which also proposed the steps, and relaxed on r²SCAN+rVV10's forces at the k-point (¼, ¼, ¼). Values in r²SCAN, PBEsol and LDA are each relaxed again in that functional, on its own lattice, and HSE06's are single points on the r²SCAN+rVV10 structures. Energies, gaps and charges are taken on four k-points that include Γ, after a search for lower electronic states, which also tries spin in the main method, and in the others if the gap is narrow. A gap is between the last filled and the first empty level there, a defect's included. The smooth cutoff is centred at 570 eV, or 510 eV in HSE06. The cell's size and c/a are free, and it keeps its hexagonal shape. The cations are in one fixed quasi-random arrangement. Coordinations are Hoppe's effective ones, with their weighted bond lengths. The dopants' and vacancies' sites aren't searched again in the reversed state, so it can differ in energy. Uniform reversal is a climbing elastic band on which the columns of atoms along c are held in step. The atoms are otherwise free. A barrier is its top over the starting state. That top wasn't tested for a second unstable direction, so a lower way may lie beside it. The polarisation is half the charge that a reversal moves along c, by Berry phases. Those phases, and the images' and the reversed state's energies, are at (¼, ¼, ¼). The steepest slope is the field along c at which the band's own path would run downhill throughout. Nothing is relaxed in a field, so it only estimates the intrinsic coercive field. Real films switch by nuclei and moving walls, at lower fields. The free path holds no atoms, and its barrier depends on the cell's size. It was searched with PET-MAD, on which its way between the saddles rests. The other methods have only the saddle that is highest in the main one.", "known_errors": ["The checks against measurements give mean differences, for r²SCAN+rVV10 unless another method is named. Our marks were set beforehand. A value's is in brackets, and changes between compositions or stresses have to be within 50% of their size, with 80% going the right way.", "The polarisation, against the remanent one of AlScN, AlBN, AlYN, AlGdN, GaScN and ZnMgO films: 7% off on 15 values (mark 10%); the changes are 37% off; 6 of 6 go the right way. This met our marks.", "The steepest slope of a uniform reversal's energy against its polarisation, in stress-free cells, against alloy films' coercive fields: 4.0 times as large on 9 values (mark 50%). This missed our marks. In clamped AlScN it's 6 times. Films switch by nuclei and moving walls.", "That slope's relative changes, against those of coercive fields: the changes are 39% off; 12 of 14 go the right way. This met our marks.", "Barriers have no measured values. Other dopants weren't checked, nor the effects of vacancies.", "VASP's r²SCAN+rVV10 differs by 1% on 6 barriers (of 228 meV per formula unit on average).", "In undoped crystals, on 24 barriers (of 409 meV per formula unit on average), the differences from the RPA are 3% for r²SCAN+rVV10, 4% for r²SCAN, 8% for PBEsol, 4% for LDA and 2% for HSE06.", "The free path is searched twice, the second time harder, and the lower sound one is kept. ", "Our DFT code warns that the Berry phases' mesh is coarse, but 2×2×4 k-points changed 7 polarisations by 0.2% at most.", "Another quasi-random arrangement of the dopants changed 12 uniform barriers by 4% on average, and 19 meV per formula unit at most."], "doubts": ["Some of these results are doubtful; see the notes after them."], "starting_state": {"r²SCAN+rVV10": {"a_A": 3.279, "c_A": 4.996, "c_over_a": 1.524, "mean_u": 0.3963, "least_and_most_buckling_of_a_column_A": [0.33, 0.62], "volume_per_cation_site_A3": 23.26, "by_element": {"Al": {"coordination": 4.0, "bond_A": 1.906, "bader_charge_e": 2.49}, "Sc": {"coordination": 4.0, "bond_A": 2.075, "bader_charge_e": 1.88}, "Ti": {"coordination": 3.9, "bond_A": 1.935, "bader_charge_e": 2.03}, "Zn": {"coordination": 3.9, "bond_A": 2.036, "bader_charge_e": 1.08}, "N": {"coordination": 3.8, "bond_A": 1.952, "bader_charge_e": -2.21}}}, "gap_eV": {"r²SCAN+rVV10": 2.71, "HSE06": 3.6}}, "uniform_reversal": {"by the layered hexagonal structure": {"motion": "Each buckled layer flattens, and buckles the other way.", "barrier_meV_per_formula_unit": {"r²SCAN+rVV10": 59.1, "r²SCAN": 68.4, "PBEsol": 34.7, "LDA": 27.3, "HSE06": 58.8}, "polarisation_uC_per_cm2": {"r²SCAN+rVV10": 108.1, "r²SCAN": 109.3, "PBEsol": 105.5, "LDA": 104.6}, "steepest_slope_as_a_field_there_and_back_MV_per_cm": {"r²SCAN+rVV10": [9.5, 8.6], "r²SCAN": [10.5, 10.0], "PBEsol": [6.2, 5.5], "LDA": [5.4, 4.4]}, "reversed_state's_energy_meV_per_formula_unit": {"r²SCAN+rVV10": 7.4, "r²SCAN": 7.3, "PBEsol": 6.9, "LDA": 6.9}, "r²SCAN+rVV10": {"anions'_mean_travel_against_the_cations_A": 1.032, "effective_charge_of_an_anion_over_that_travel_e": -3.04, "images": {"charge_switched_uC_per_cm2": [0.0, 7.5, 17.1, 29.8, 47.2, 67.9, 110.6, 149.1, 169.1, 186.2, 199.1, 208.8, 216.3], "energy_meV_per_formula_unit": [0.0, 4.9, 17.6, 34.4, 50.4, 56.5, 50.6, 58.4, 53.0, 38.7, 23.1, 11.7, 7.4], "largest_force_left_eV_per_A": 0.06}}, "top": {"r²SCAN+rVV10": {"a_A": 3.409, "c_A": 4.429, "c_over_a": 1.299, "mean_u": 0.5355, "least_and_most_buckling_of_a_column_A": [-0.19, -0.1], "volume_per_cation_site_A3": 22.29, "by_element": {"Al": {"coordination": 4.1, "bond_A": 1.945, "bader_charge_e": 2.51}, "Sc": {"coordination": 4.6, "bond_A": 2.107, "bader_charge_e": 1.88}, "Ti": {"coordination": 4.3, "bond_A": 1.97, "bader_charge_e": 2.05}, "Zn": {"coordination": 3.9, "bond_A": 2.052, "bader_charge_e": 1.08}, "N": {"coordination": 4.2, "bond_A": 1.993, "bader_charge_e": -2.22}}}, "gap_eV": {"r²SCAN+rVV10": 1.63, "HSE06": 2.47}}}}, "lowest_free_path_found": {"search": "PET-MAD relaxed 10 paths, towards 1 reversed state. The one that was kept, by its r²SCAN+rVV10 top, began as the route by the layered hexagonal structure, taken as a moving front. It has 2 high summits in PET-MAD, of which r²SCAN+rVV10 refined 1.", "barrier_meV_per_formula_unit": {"r²SCAN+rVV10": 51.0, "r²SCAN": 61.7, "HSE06": 50.4}, "note": "Its columns are in step at its top, as at a saddle of uniform reversal, though a single atom can lead the motion there. That top is lower than the bands above found.", "r²SCAN+rVV10": {"barrier_eV_per_cell": 2.45, "columns_at_the_top": {"under a fifth of the way": 0, "on their way": 24, "over four fifths of the way": 0}}, "top": {"r²SCAN+rVV10": {"a_A": 3.441, "c_A": 4.303, "c_over_a": 1.25, "mean_u": 0.4998, "least_and_most_buckling_of_a_column_A": [-0.04, 0.03], "volume_per_cation_site_A3": 22.06, "by_element": {"Al": {"coordination": 4.5, "bond_A": 1.975, "bader_charge_e": 2.51}, "Sc": {"coordination": 4.8, "bond_A": 2.112, "bader_charge_e": 1.88}, "Ti": {"coordination": 4.7, "bond_A": 1.997, "bader_charge_e": 2.07}, "Zn": {"coordination": 4.3, "bond_A": 2.086, "bader_charge_e": 1.09}, "N": {"coordination": 4.5, "bond_A": 2.018, "bader_charge_e": -2.22}}}, "gap_eV": {"r²SCAN+rVV10": 1.43, "HSE06": 2.27}}}, "changes": {"from": "AlN with Sc on 33.3% of the cation sites, stress-free", "the barrier to uniform reversal by the layered hexagonal structure, in meV per formula unit": {"r²SCAN+rVV10": -22.7, "r²SCAN": -22.8, "PBEsol": -18.0, "LDA": -18.7, "HSE06": -21.5, "methods_agree_on_the_sign": "yes"}, "the barrier on the lowest free path found, in meV per formula unit": {"r²SCAN+rVV10": -9.0, "r²SCAN": 3.6, "HSE06": -6.5, "methods_agree_on_the_sign": "no among these, but there is no value in PBEsol and LDA", "note": "The two paths differ in kind, as only one has its rows in step at its top."}, "the polarisation that reverses by the layered hexagonal structure, in μC/cm²": {"r²SCAN+rVV10": -2.4, "r²SCAN": -2.0, "PBEsol": -2.9, "LDA": -4.0, "methods_agree_on_the_sign": "yes"}}, "r²SCAN+rVV10_structure_at_the_top_by_the_layered_hexagonal_structure": {"cell_A": [[10.228, 0.0, 0.0], [0.0, 11.811, 0.0], [0.0, 0.0, 8.857]], "fractional_positions": {"Al": "0.9981 0.0085 0.9609; 0.1601 0.2484 0.9685; 0.9966 0.1610 0.2142; 0.9953 0.0058 0.4659; 0.1589 0.2447 0.4611; 0.9941 0.1639 0.7135; 0.1599 0.9259 0.2170; 0.9904 0.5026 0.4534; 0.9923 0.6736 0.7186; 0.1593 0.9219 0.7082; 0.3297 0.1661 0.2125; 0.5020 0.4137 0.2106; 0.5037 0.2494 0.4593; 0.3340 0.4965 0.9619; 0.5050 0.7456 0.9563; 0.5033 0.9167 0.2161; 0.5086 0.7530 0.4702; 0.5080 0.9158 0.7114; 0.8346 0.2432 0.9585; 0.6717 0.1614 0.2275; 0.6698 0.9970 0.4596; 0.8349 0.2435 0.4702; 0.6689 0.1594 0.7031; 0.8388 0.9231 0.2230; 0.6692 0.4988 0.4704; 0.8342 0.7526 0.4605; 0.6758 0.6750 0.7065; 0.8347 0.9208 0.7044", "Sc": "0.1672 0.4102 0.2198; 0.9971 0.4998 0.9775; 0.1644 0.7578 0.9671; 0.1547 0.7523 0.4623; 0.3318 0.9962 0.9684; 0.5066 0.2479 0.9807; 0.3363 0.0006 0.4658; 0.3326 0.1694 0.7201; 0.5122 0.4140 0.7288; 0.3395 0.6686 0.2172; 0.3401 0.4931 0.4716; 0.3352 0.6720 0.7164; 0.6711 0.9992 0.9717; 0.8238 0.4056 0.2155; 0.8314 0.7588 0.9695; 0.6674 0.6657 0.2214", "Ti": "0.1557 0.4126 0.7120; 0.8332 0.4154 0.7144", "Zn": "0.9986 0.6748 0.2014; 0.6695 0.5031 0.9654", "N": "0.9992 0.0047 0.2385; 0.1610 0.2343 0.2348; 0.9987 0.1664 0.4895; 0.1489 0.4096 0.4861; 0.9966 0.0035 0.7293; 0.1489 0.2517 0.7357; 0.9979 0.1696 0.9790; 0.1748 0.4104 0.9789; 0.9946 0.5030 0.2328; 0.1682 0.7650 0.2283; 0.9833 0.6579 0.5017; 0.1533 0.9279 0.4822; 0.9951 0.4999 0.7319; 0.1564 0.7609 0.7269; 0.9986 0.6685 0.9584; 0.1517 0.9304 0.9858; 0.3360 0.0020 0.2298; 0.5004 0.2465 0.2351; 0.3316 0.1813 0.4803; 0.5148 0.4073 0.4896; 0.3347 0.9898 0.7280; 0.5155 0.2397 0.7358; 0.3208 0.1726 0.9860; 0.4951 0.4217 0.9827; 0.3433 0.4900 0.2354; 0.5030 0.7620 0.2432; 0.3434 0.6707 0.4815; 0.5141 0.9138 0.4852; 0.3226 0.4898 0.7305; 0.5151 0.7553 0.7261; 0.3442 0.6593 0.9747; 0.5011 0.9021 0.9849; 0.6663 0.9988 0.2378; 0.8361 0.2329 0.2455; 0.6659 0.1626 0.4759; 0.8358 0.4101 0.4876; 0.6707 0.9999 0.7265; 0.8291 0.2417 0.7235; 0.6820 0.1690 0.9965; 0.8303 0.4007 0.9739; 0.6549 0.4907 0.2526; 0.8361 0.7643 0.2394; 0.6707 0.6673 0.4844; 0.8352 0.9211 0.4788; 0.6853 0.5115 0.7150; 0.8318 0.7611 0.7248; 0.6604 0.6688 0.9796; 0.8474 0.9296 0.9909"}}, "notes_on_the_results": {"doubts": ["The free path reaches the same state as the route by the layered hexagonal structure over a lower top whose rows are also in step, so that band's barrier may be only an upper bound. The rest of the free path needn't be uniform, though.", "In PBEsol and LDA no saddle was found near the free path's top, so it has no value there."]}, "run_times": ["one route's r²SCAN+rVV10 relaxations and elastic bands in our DFT code, with starts and steps from PET-MAD (96 atoms): 1,600 s on 8 vCPUs (Intel Xeon).", "a search for paths with PET-MAD, and its r²SCAN+rVV10 saddles in our DFT code, 2 runs (96 atoms): 1,649 to 6,164 s each on 16 vCPUs (Intel Xeon).", "r²SCAN+rVV10 single points in our DFT code, with a search for lower electronic states and Bader charges (96 atoms): 925 s on 8 vCPUs (Intel Xeon).", "the phases, bands and saddle relaxed again in r²SCAN, in our DFT code, with steps from PET-MAD (96 atoms): 858 s on 8 vCPUs (Intel Xeon).", "r²SCAN single points in our DFT code, with a search for lower electronic states (96 atoms): 486 s on 8 vCPUs (Intel Xeon).", "the phases, bands and saddle relaxed again in PBEsol, in our DFT code, with steps from PET-MAD (96 atoms): 853 s on 8 vCPUs (Intel Xeon).", "PBEsol single points in our DFT code, with a search for lower electronic states (96 atoms): 84 s on 8 vCPUs (Intel Xeon).", "the phases, bands and saddle relaxed again in LDA, in our DFT code, with steps from PET-MAD (96 atoms): 524 s on 8 vCPUs (AMD EPYC).", "LDA single points in our DFT code, with a search for lower electronic states (96 atoms): 65 s on 8 vCPUs (AMD EPYC 9755).", "HSE06 single points in our DFT code, with a search for lower electronic states (96 atoms): 43 s on one H100.", "r²SCAN+rVV10 single points in our DFT code, with a search for lower electronic states and Berry phases (96 atoms): 941 s on 8 vCPUs (Intel Xeon).", "r²SCAN single points in our DFT code, with a search for lower electronic states and Berry phases (96 atoms): 709 s on 8 vCPUs (Intel Xeon).", "PBEsol single points in our DFT code, with a search for lower electronic states and Berry phases (96 atoms): 129 s on 8 vCPUs (Intel Xeon).", "LDA single points in our DFT code, with a search for lower electronic states and Berry phases (96 atoms): 99 s on 8 vCPUs (AMD EPYC)."]}